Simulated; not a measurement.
{"formula": "Cs3Pb2I5Br2", "space_group": "I4/mmm", "property": "Bader charges", "method": {"name": "r²SCAN+rVV10, with Bader's analysis of the density", "program": "our DFT code", "known_error": "In our tests on over 100 crystals, our DFT code's and VASP's mean charges of an element differed by 0.01 e in the median, and by about 0.3 e at most, in perchlorates, where our DFT code's match a calculation with all the electrons."}, "notes": ["A Bader charge is not an oxidation state: in a salt it's usually smaller, and in an alloy it also counts how the atoms share the space.", "Our own script averages the atoms' charges, and gives any maximum of the density on a bond between two like atoms of a non-metal or metalloid to those atoms.", "The values leave out spin–orbit coupling.", "The remaining notes are on the crystal's structure and ground state.", "Without spin–orbit coupling, the gap in r²SCAN+rVV10 of a halide of Tl or Pb is typically about 10% too narrow.", "With spin–orbit coupling a gap in r²SCAN+rVV10 is usually too narrow, so it needn't be nearer the real one than the gap without."], "values": {"mean_charges_e": {"Cs": 0.87, "Pb": 1.03, "I": -0.64, "Br": -0.74}, "mean_basin_volumes_Å3": {"Cs": 44.3, "Pb": 25.1, "I": 53.5, "Br": 49.8}}, "structure": {"cell": {"a": 6.262, "c": 30.212}, "sites": [["Cs", "2a", 0, 0, 0], ["Cs", "4e", 0, 0, 0.1811], ["Pb", "4e", 0, 0, 0.393], ["I", "2b", 0, 0, 0.5], ["I", "8g", 0, 0.5, 0.0988], ["Br", "4e", 0, 0, 0.2969]], "relaxed_in": "r²SCAN+rVV10", "starting_structure": "a calculated one from the Alexandria database"}, "ground_state": {"method": "r²SCAN+rVV10", "program": "our DFT code", "energy_above_hull_meV_per_atom": 66, "magnetic_order": "none"}, "notes_on_the_results": {"notes": ["The basins leave out 7% of the cell, where the density is under 0.001 electrons per bohr³."]}, "run_times": {"this_property": ["Our DFT code, r²SCAN+rVV10 single point with Bader charges (12 atoms, 72 k-points): 43 s on 4 vCPUs (Intel Xeon)."]}}